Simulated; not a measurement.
{"formula": "In(SH)S", "space_group": "Pmn2_1", "property": "elastic stiffness", "method": {"name": "r²SCAN, from the stresses under strains of about 1% with the atoms relaxed, at 0 K", "program": "dft", "known_error": "In our tests of r²SCAN on semiconductors and insulators without moments, the bulk modulus was typically 6% from the measured one (167 crystals), and the shear modulus 4%, mostly too high (57)."}, "notes": ["The constants are the independent ones, in Voigt's notation, with x along a and y in the plane of a and b.", "The first three moduli are a polycrystal's, as Hill's means of Reuss's and Voigt's bounds, and they give the sound speeds and the Debye temperature. The hydrostatic bulk modulus is a single crystal's, in the limit of zero pressure. The minimum conductivity is Cahill's estimate of what vibrations alone would carry in the same solid fully disordered, at high temperature, and isn't the crystal's.", "An elastically stable crystal can still have unstable vibrations.", "The remaining notes are on the crystal's structure and ground state.", "The gap in r²SCAN is typically 20 to 30% too narrow, by our tests."], "structure": {"cell": {"a": 3.879, "b": 5.805, "c": 6.55}, "sites": [["In", "2a", 0, 0.2183, 0], ["H", "2a", 0, 0.3325, 0.4656], ["S", "2a", 0, 0.0083, 0.6477], ["S", "2a", 0, 0.5163, 0.3323]], "relaxed_in": "r²SCAN", "starting_structure": "a calculated one, made by putting other elements into a structure from the Materials Project or the Crystallography Open Database and relaxing it with the learned potential PET-OMat"}, "values": {"bulk_modulus_GPa": 52.7, "shear_modulus_GPa": 24.0, "young_modulus_GPa": 62.5, "poisson_ratio": 0.3, "elastically_stable": true, "elastic_constants_GPa": {"C11": 109, "C12": 30.5, "C13": 48.1, "C22": 78.5, "C23": 30.6, "C33": 77.6, "C44": 45.3, "C55": 21.8, "C66": 12.4}, "density_g_per_cm3": 4.05, "hydrostatic_bulk_modulus_GPa": 51.6, "bulk_modulus_bounds_GPa": [51.6, 53.7], "shear_modulus_bounds_GPa": [21.7, 26.3], "universal_anisotropy_index": 1.1, "bulk_over_shear_modulus": 2.19, "young_moduli_along_x_y_z_GPa": [77.2, 64.8, 52.2], "linear_compressibilities_along_x_y_z_per_TPa": [3.56, 8.5, 7.33], "longitudinal_sound_speed_km_per_s": 4.57, "transverse_sound_speed_km_per_s": 2.43, "mean_sound_speed_km_per_s": 2.72, "debye_temperature_K": 306, "minimum_lattice_thermal_conductivity_W_per_m_K": 0.75}, "ground_state": {"method": "r²SCAN", "program": "dft", "energy_above_hull_meV_per_atom": 18, "magnetic_order": "none"}, "run_times": {"this_property": ["r²SCAN relaxation in a fixed cell for the elastic constants, 6 runs (8 atoms, 144 k-points): from 6 s to 8 s (both of those: 5 steps) on 16 vCPUs (AMD EPYC), summing to 40 s.", "r²SCAN relaxation in a fixed cell for the elastic constants (8 atoms, 144 k-points, 3 steps): 9 s on 4 vCPUs (AMD EPYC).", "Together these used 11 vCPU-minutes."]}}